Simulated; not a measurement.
{"formula": "Mg2CoRhAs2", "space_group": "Ibam", "property": "plasma frequency and Fermi velocity", "method": {"name": "r²SCAN", "program": "The DFT code and BoltzTraP2 26.3.1", "known_error": "In our tests on 28 metals, its plasma frequencies missed the measured ones by 13% in the median and were mostly too high, most of all in the magnets Fe and FeSn, at 1.7 and 2.6 times the measured."}, "notes": ["BoltzTraP2 interpolated the bands from 3328 irreducible k-points. The sums over the Fermi surface are at 300 K, without spin–orbit coupling. The plasma frequency is Drude's, unscreened. All electrons are taken to have one mean free path λ, which isn't calculated. Correlations that make electrons heavier are left out.", "These are the figures of the magnetic order that is given, and can change much with that order.", "The remaining notes are on the crystal's structure and ground state.", "r²SCAN puts the magnetic metals Cr, Fe and Co too low in energy beside many of their compounds, so one that has been made can seem unstable, most of all where that element is among its competing phases.", "r²SCAN can give a metal moments that are too large, or that the real one lacks, and can choose the wrong order."], "values": {"plasma_frequency_eV": 2.24, "rms_fermi_velocity_1e5_m_per_s": 2.8, "resistivity_times_mean_free_path_1e-16_ohm_m2": 30.2, "lowest_plasma_frequency_eV": 1.99, "highest_plasma_frequency_eV": 2.52, "resistivity_times_mean_free_path_along_best_axis_1e-16_ohm_m2": 25.7, "resistivity_times_mean_free_path_along_worst_axis_1e-16_ohm_m2": 36.9}, "structure": {"cell": {"a": 5.713, "b": 12.037, "c": 5.66}, "sites": [["Mg", "8j", 0.2393, 0.3439, 0], ["Co", "4a", 0, 0, 0.25], ["Rh", "4b", 0.5, 0, 0.25], ["As", "8j", 0.2246, 0.1205, 0]], "relaxed_in": "r²SCAN", "starting_structure": "a calculated one from the Alexandria database"}, "ground_state": {"method": "r²SCAN", "program": "dft", "energy_above_hull_meV_per_atom": 102, "magnetic_order": "antiferromagnetic"}, "notes_on_the_results": {"notes": ["The plasma frequency is 2.52 eV along a, 2.18 along c and 1.99 along b, with a root mean square of 2.24. On their own k-mesh, these sums have 0.40 states per eV and atom at the Fermi level.", "The resistivity times λ is 25.7 × 10⁻¹⁶ Ω m² along a, 29.9 along c and 36.9 along b, with a harmonic mean of 30.2."]}, "run_times": {"this_property": ["r²SCAN single point with band energies, 18 runs (24 atoms, 288 k-points, spin-polarised): from 56 s (bands at 57 k-points) to 5.1 min (bands at 410 k-points) on 16 vCPUs, summing to 45 min.", "BoltzTraP2, band interpolation and Boltzmann transport, 4 runs (24 atoms, 18 bands): from 3 s (57 irreducible k-points) to 8 s (1,231 irreducible k-points) on 4 vCPUs (Intel Xeon), summing to 18 s.", "BoltzTraP2, band interpolation and Boltzmann transport (24 atoms, 18 bands, 3,328 irreducible k-points): 29 s on 32 vCPUs (Intel Xeon).", "Together these used 12 vCPU-hours."]}}